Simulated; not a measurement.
{"formula": "Te4O9", "space_group": "R-3", "property": "electric field gradients and quadrupole couplings", "method": {"name": "r²SCAN+rVV10", "program": "dft", "known_error": "In our tests on 74 crystals, 83 quadrupole couplings of various elements lay typically 10% from the measured ones, and within 25% four times in five, though small ones can be far off."}, "notes": ["The gradients are for atoms at rest. Vzz is the tensor's principal value of largest size. A coupling is the size of eQVzz/h, for the isotope's tabulated quadrupole moment Q (Stone, IAEA, INDC(NDS)-0833, 2021). A site's number counts its element's sites in the structure's order.", "Spin–orbit coupling is left out, which can move the gradients at and beside Te. In our tests it moved some heavy elements' by next to nothing, and Bi's in Bi₂Se₃ by over half.", "The remaining notes are on the crystal's structure and ground state.", "The gap in r²SCAN+rVV10 is typically 20 to 30% too narrow, by our tests."], "structure": {"cell": {"a": 9.327, "c": 14.463}, "sites": [["Te", "6c", 0, 0, 0.1817], ["Te", "18f", 0.0214, 0.2847, 0.5808], ["O", "18f", 0.0187, 0.1736, 0.2593], ["O", "18f", 0.0303, 0.7713, 0.5461], ["O", "18f", 0.0328, 0.1795, 0.9004]], "relaxed_in": "r²SCAN+rVV10", "starting_structure": "a measured one from the Crystallography Open Database"}, "values": {"sites": {"Te1": {"Vzz_1e21_V_per_m2": 4.99, "asymmetry": 0.0}, "Te2": {"Vzz_1e21_V_per_m2": -50.1, "asymmetry": 0.16}, "O1": {"Vzz_1e21_V_per_m2": 14.2, "asymmetry": 0.33, "Vzz_axis": "at 12° to its shortest bond (to Te)", "isotope": "17O", "quadrupole_coupling_size_MHz": 8.82, "highest_NQR_line_MHz": 2.59}, "O2": {"Vzz_1e21_V_per_m2": 11.0, "asymmetry": 0.6, "Vzz_axis": "at 14° to its shortest bond (to Te)", "isotope": "17O", "quadrupole_coupling_size_MHz": 6.81, "highest_NQR_line_MHz": 1.93}, "O3": {"Vzz_1e21_V_per_m2": 14.7, "asymmetry": 0.56, "Vzz_axis": "at 23° to its shortest bond (to Te)", "isotope": "17O", "quadrupole_coupling_size_MHz": 9.12, "highest_NQR_line_MHz": 2.6}}}, "ground_state": {"method": "r²SCAN+rVV10", "program": "dft", "energy_above_hull_meV_per_atom": 0, "magnetic_order": "none"}, "notes_on_the_results": {"notes": ["By Löwdin's projections, O1's p orbital along the axis of Vzz holds 1.44 electrons, and the two across it 1.82 each on average; O2's p orbital along the axis of Vzz holds 1.47 electrons, and the two across it 1.78 each on average; O3's p orbital along the axis of Vzz holds 1.42 electrons, and the two across it 1.82 each on average. These counts move charge from anions to cations, so they compare only between sites with like neighbours, and to about 0.03 electron. They can explain a change of tens of percent in a gradient, but no smaller one."]}, "run_times": {"this_property": ["r²SCAN+rVV10 single point with electric field gradients (26 atoms, 5×5×5 k-mesh): 8 s on 16 vCPUs (AMD EPYC).", "r²SCAN+rVV10 single point (26 atoms, 5×5×5 k-mesh): 20 s on 16 vCPUs (Intel Xeon).", "Together these used 7.5 vCPU-minutes."]}}